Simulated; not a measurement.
{"formula": "Li2CaPuF8", "space_group": "I-4", "property": "magnetic ordering temperature, exchange couplings and magnons", "method": {"name": "r²SCAN+U (U = 1 eV on Pu) fit to collinear orders' energies, with a classical Monte Carlo", "program": "The DFT code and UppASD 6.0.2", "known_error": "Our tests had too few crystals with such spins to give its error."}, "notes": ["These values belong to the calculated collinear order, which may well not be the real one, and another order would have others.", "The couplings are from the energies of collinear orders, with the relaxed crystal held. 6 runs were made, in cells of up to 24 atoms. The k-meshes have 36 to 40 points. The order's distortion, which is averaged out of the structure, is left out of these runs too. It lowers the calculated order, so the model can understate that order's stability and its ordering temperature.", "The remaining notes are on the crystal's structure and ground state.", "With spin–orbit coupling a gap in r²SCAN+U is usually too narrow, so it needn't be nearer the real one than the gap without.", "r²SCAN+U can choose the wrong magnetic order, or give one to a crystal that really has none."], "caution": "The crystal's structure or ground state is in some doubt; see the notes after the results.", "values": {"curie_temperature_K": null}, "structure": {"cell": {"a": 5.188, "c": 10.922}, "sites": [["Li", "2a", 0, 0, 0], ["Li", "2c", 0, 0.5, 0.25], ["Ca", "2b", 0, 0, 0.5], ["Pu", "2d", 0, 0.5, 0.75], ["F", "8g", 0.1593, 0.2734, 0.9123], ["F", "8g", 0.1699, 0.776, 0.3303]], "relaxed_in": "r²SCAN+U (U = 1 eV on Pu)", "starting_structure": "a calculated one from the Alexandria database"}, "ground_state": {"method": "r²SCAN+U", "program": "dft", "energy_above_hull_meV_per_atom": 0, "magnetic_order": "ferromagnetic", "kind_of_order_is_decided_in_this_method": false}, "notes_on_the_results": {"notes": ["Because of the f moments of Pu, none of the figures below is given as a value.", "They are fitted to E = −Σ J e·e over pairs of unit vectors, so a positive J favours parallel spins. There are 3 couplings, out to 7.3 Å, which take in those of longer bonds. They have as many terms as there are energies, so nothing tests the fit. The spins are Pu 4.0 μB, by the orders' net moments. Spin–orbit coupling is left out, and the functional describes the f moments of Pu badly, so what follows may be far from the truth.", "No coupling reaches 0.01 meV, so its spins are as good as free, and there are no values.", "The remaining notes are on the crystal's structure and ground state.", "The ground state's moments on plutonium are the spins alone, without the orbital moments that spin–orbit coupling brings. The real moments on plutonium, and their order, may be quite different, or they may vanish.", "The magnetic order is undecided, since the lowest states are too close to rank with confidence.", "An order of the f orbitals strains the crystal by up to 0.6% and shifts atoms by up to 0.04 Å, which is averaged out in the structure that is given."]}, "run_times": {"this_property": ["r²SCAN+U single point, 2 runs (24 atoms, 40 k-points, spin-polarised): 40 to 67 s each on 16 vCPUs (Intel Xeon).", "r²SCAN+U single point, 4 runs (24 atoms, 36 k-points, spin-polarised): 69 s to 2.3 min each on 4 vCPUs (Intel Xeon), summing to 6.6 min.", "Together these used 55 vCPU-minutes."]}}